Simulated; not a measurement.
{"formula": "CrRhTaO6", "space_group": "P4_2nm", "property": "Bader charges", "method": {"name": "r²SCAN+U (U = 1 eV on Cr), with Bader's analysis of the density", "program": "our DFT code", "known_error": "In our tests on over 100 crystals, our DFT code's and VASP's mean charges of an element differed by 0.01 e in the median, and by about 0.3 e at most, in perchlorates, where our DFT code's match a calculation with all the electrons."}, "notes": ["A Bader charge is not an oxidation state: in a salt it's usually smaller, and in an alloy it also counts how the atoms share the space.", "Our own script averages the atoms' charges, and gives any maximum of the density on a bond between two like atoms of a non-metal or metalloid to those atoms.", "Electrons between the atoms, as in an electride, count as an atom's unless the density has a maximum there.", "The values leave out spin–orbit coupling.", "The remaining notes are on the crystal's structure and ground state.", "The magnetic orders were compared without spin–orbit coupling, which is strong on Rh, and can change which is lowest.", "r²SCAN+U can choose the wrong magnetic order, or give one to a crystal that really has none."], "caution": "The crystal's structure or ground state is in some doubt; see the notes after the results.", "structure": {"cell": {"a": 4.608, "c": 9.058}, "sites": [["Cr", "2a", 0, 0, 0], ["Rh", "2a", 0, 0, 0.3349], ["Ta", "2a", 0, 0, 0.6646], ["O", "4c", 0.194, 0.194, 0.1652], ["O", "4c", 0.1962, 0.1962, 0.8338], ["O", "4c", 0.2021, 0.2021, 0.5051]], "relaxed_in": "r²SCAN+U (U = 1 eV on Cr)", "starting_structure": "a calculated one from the Alexandria database"}, "values": {"mean_charges_e": {"Cr": 1.98, "Rh": 1.64, "Ta": 3.04, "O": -1.11}, "mean_basin_volumes_Å3": {"Cr": 7.4, "Rh": 11.0, "Ta": 9.0, "O": 11.5}}, "ground_state": {"method": "r²SCAN+U", "program": "our DFT code", "energy_above_hull_meV_per_atom": 38, "magnetic_order": "ferrimagnetic"}, "notes_on_the_results": {"notes": ["The remaining notes are on the crystal's structure and ground state.", "The crystal comes out as a metal with its U, which suits insulators: a U favours moments, and an order of charges or orbitals that would open a gap can be missed."]}, "run_times": {"this_property": ["Our DFT code, r²SCAN+U single point with Bader charges (18 atoms, 512 k-points, spin-polarised): 38 s on 16 vCPUs (AMD EPYC)."]}}